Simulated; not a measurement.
{"formula": "C6H16CoN10O8", "space_group": "P-1", "property": "effective masses", "method": {"name": "r²SCAN+rVV10 without spin–orbit coupling or phonons, as the bare bands' conductivity masses, averaged over each edge's carriers at 300 K", "program": "The DFT code and BoltzTraP2 26.3.1"}, "notes": ["A carrier's mass is the harmonic mean over directions.", "The distance to the next band is the least at one k-point, among the states within 0.1 eV of the edge.", "A density-of-states mass is that of one band with both spins which would hold as many carriers.", "The moments are held in their order, which a real crystal may have lost at 300 K. Another order, even of nearly the same energy, can halve or double a heavy mass.", "Values are capped at 50 mₑ. A heavier mass is only rough, and the interpolation's noise can make it far too light.", "Coordinates of k are in the reciprocal axes of the conventional cell.", "The remaining notes are on the crystal's structure and ground state.", "Without a U, the gap in r²SCAN+rVV10 of a compound with moments on an open d shell can be several times too narrow.", "r²SCAN+rVV10 can choose the wrong magnetic order, or give one to a crystal that really has none."], "caution": "Some of these results are doubtful; see the notes after them.", "structure": {"cell": {"a": 5.994, "b": 6.334, "c": 9.281, "alpha": 80.98, "beta": 85.09, "gamma": 77.44}, "sites": [["Co", "1a", 0, 0, 0], ["C", "2i", 0.2729, 0.2817, 0.4542], ["C", "2i", 0.4255, 0.4176, 0.2064], ["C", "2i", 0.4316, 0.7917, 0.8429], ["O", "2i", 0.1171, 0.9002, 0.2094], ["O", "2i", 0.1968, 0.2465, 0.9508], ["O", "2i", 0.2688, 0.7657, 0.9328], ["O", "2i", 0.4829, 0.9732, 0.7924], ["N", "2i", 0.0276, 0.3922, 0.282], ["N", "2i", 0.0719, 0.2364, 0.5079], ["N", "2i", 0.0721, 0.6916, 0.6021], ["N", "2i", 0.2472, 0.3776, 0.3145], ["N", "2i", 0.4652, 0.2486, 0.5247], ["H", "2i", 0.0359, 0.8719, 0.305], ["H", "2i", 0.1169, 0.377, 0.8908], ["H", "2i", 0.2478, 0.9639, 0.2215], ["H", "2i", 0.3164, 0.1712, 0.8857], ["H", "2i", 0.3483, 0.5245, 0.1118], ["H", "2i", 0.3859, 0.73, 0.5321], ["H", "2i", 0.4759, 0.1388, 0.6177], ["H", "2i", 0.4619, 0.4975, 0.7488]], "relaxed_in": "r²SCAN+rVV10", "starting_structure": "a measured one from the Crystallography Open Database"}, "values": {"electron_mass_mₑ": "over 50", "electron_masses_by_direction_mₑ": {"at 12° from b": "over 50", "at 10° from the normal to the ab plane": "over 50", "at 6° from a": "over 50"}, "electron_density_of_states_mass_mₑ": 20, "effective_density_of_conduction_states_at_300_K_per_cm3": 2.3e+21, "conduction_bottom_at": "zone-boundary point k = (0, 0, 0.5)", "distance_to_the_next_conduction_band_of_its_spin_eV": 0.94, "distance_to_the_conduction_bottom_of_the_other_spin_eV": 0.96, "hole_mass_mₑ": "over 50", "hole_masses_by_direction_mₑ": {"at 6° from a": "over 50", "at 6° from b": "over 50", "normal to the ab plane": "over 50"}, "hole_density_of_states_mass_mₑ": 18, "effective_density_of_valence_states_at_300_K_per_cm3": 1.9e+21, "valence_top_at": "Γ", "distance_to_the_next_valence_band_of_its_spin_eV": 0.1, "distance_to_the_valence_top_of_the_other_spin_eV": 0.67}, "ground_state": {"method": "r²SCAN+rVV10", "program": "dft", "energy_above_hull_meV_per_atom": 172, "magnetic_order": "ferromagnetic", "kind_of_order_is_decided_in_this_method": false}, "notes_on_the_results": {"notes": ["Electrons, whose edge lies at the zone-boundary point k = (0, 0, 0.5): 500 mₑ at 12° from b, 990 at 10° from the normal to the ab plane and 2900 at 6° from a, with a harmonic mean of 890. Their density-of-states mass, that of one band with both spins which would hold as many carriers as all their valleys do, is 20.3 mₑ. At the edge's own wavevector, the next band of its spin lies 1.01 eV higher. Among the states within 0.1 eV of the edge, that vertical distance falls to about 0.94 eV. The other spin's edge lies about 0.96 eV higher.", "The valence band comes within 0.02 eV of its top at the zone-boundary point k = (0, 0, 0.5) too.", "Holes, whose edge lies at Γ: 98 mₑ at 6° from a, 640 at 6° from b and 19000 normal to the ab plane, with a harmonic mean of 250. Their band comes within 0.02 eV of that edge at the zone-boundary point k = (0, 0, 0.5), where the gap counts as direct. Their density-of-states mass, that of one band with both spins which would hold as many carriers as all their valleys do, is 18.1 mₑ. At the edge's own wavevector, the next band of its spin lies 0.15 eV lower. Among the states within 0.1 eV of the edge, that vertical distance falls to about 0.10 eV. The other spin's edge lies about 0.67 eV lower.", "The gap of these bands, 1.92 eV, is well under HSE06's, 4.93, but HSE06 can overstate the gaps of such compounds, so either may be the nearer.", "The remaining notes are on the crystal's structure and ground state.", "Its volume ends 6% smaller than in the measured structure from which it began. The calculation leaves out thermal and zero-point expansion.", "The magnetic order is undecided, since the lowest states are too close to rank with confidence."], "on_the_method": {"known_error": "We have no test on magnets or on crystals of molecules or on bands as narrow as its electrons' and holes', whose masses depend strongly on the functional, and whose real carriers often hop as small polarons."}}, "run_times": {"this_property": ["r²SCAN+rVV10 single point with band energies, 5 runs (41 atoms, 120 k-points, spin-polarised): from 33 s (bands at 32 k-points) to 70 s (bands at 320 k-points) on 16 vCPUs, summing to 4.5 min.", "BoltzTraP2, band interpolation and Boltzmann transport (41 atoms, 3 bands, 85 irreducible k-points): 3 s on 4 vCPUs (Intel Xeon).", "Together these used 71 vCPU-minutes."]}}